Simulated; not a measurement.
{"compound": "Ce(OtBu)4(py)2", "formula": "C26H46CeN2O4", "g_per_mol": 590.8, "ligands_with_charges_guessed_from_their_bond_lengths": {"OtBu": "CC(C)(C)[O-], bound by 1 O", "py": "c1ccncc1, bound by 1 N"}, "crystal": "The start is a measured structure (at 143 K, Williams et al., 2014, doi:10.1039/c4dt01386g; COD 7031791). Some of its sites were disordered, and only one of each was kept. As it's used here, it's in C2/c and is made of molecules, with 2 C26H46CeN2O4 in a primitive cell.", "method": "Plane-wave PAW DFT in VASP 6.6.1, at 520 eV, without spin–orbit coupling. rev-vdW-DF2 relaxed the crystal, with its cell and in its starting symmetry unless a mode at Γ proved clearly unstable, and the free molecule. r²SCAN-D4, r²SCAN+rVV10 and, in all but the dearest crystals, PBE0-D4 are single points on those structures. The compound is taken to stay this crystal and to evaporate whole: melting, other crystal forms, the loss of a ligand and decomposition weren't calculated, so a value doesn't show that it can be sublimed. Each molecule is in a cube that keeps it over 9 Å from its images, with a dipole correction. The crystal's k-mesh is 2×2×1 for its energies, in a primitive cell of 9.6×9.6×16.6 Å, and repeats over at least 10.5 Å for its relaxation. PBE0's exact exchange is cut off at 7 Å in both phases. No larger or smaller molecule was tried in the vapour. Its vibrations weren't calculated, so it has no vapour pressure, and the crystal's stability is untested.", "known_errors": ["In a check against measurements, rev-vdW-DF2 met our marks for enthalpies and temperatures, but missed our mark for changes between like compounds. They're mostly halides, carbonyls, cyclopentadienyls and β-diketonates, with no amide or alkoxide. Some vibrations, single points and gases' shapes were redone after its first scores.", "On 69 measured crystals the enthalpy's mean error was 13% in rev-vdW-DF2, 13% in r²SCAN-D4, 19% in r²SCAN+rVV10 and 11% in PBE0-D4, with biases of +8%, +3%, +17% and +3%. Part of that is the measurements', as two of one compound differ by 13% on average, in the 39 that have several. In rev-vdW-DF2 the change between 92 like pairs was off by 14 kJ/mol (81% of its mean size), with the right sign in 40 of the 53 changes of 10 kJ/mol or more.", "On 29, the kelvins at which a measured pressure is reached were off by 8%, 12%, 8% and 12%, in that order of methods, and the pressures by a mean 1.0, 1.6, 1.0 and 1.7 powers of ten. For the 16 metal-organics, hypothetical packings included, log10 of the calculated pressure over the measured one averaged +1.2, +1.9, +0.1 and +2.4, and 9 M(acac)3's entropies of sublimation were 12 to 20% too high, which r²SCAN+rVV10's high enthalpies offset.", "Hypothetical packings were off by 24% in 25 enthalpies and 15% in 6 temperatures, in rev-vdW-DF2. The worst temperature, ZrBr4's, was off by -44%.", "A second DFT program, our DFT code, repeated 44 early crystals' static energies on the same structures. It differed by a mean 1.5% in r²SCAN+rVV10, but was always lower in rev-vdW-DF2: by 4 to 7% for compounds with carbon, and by up to 18% for halides.", "In small crystals, 680 eV (six tested) or finer grids (five) moved the static energies by 0.6% at most. Another 3 Å on the least vacuum and the mesh's least repeat (eleven) moved them by up to 0.3%, or 2% in SbI3. A larger cell for the vibrations moved six crystals' entropies by up to 1.6%, and their lowest optical modes by up to 7%, but in 39 whose first cell had forces of over 0.04 eV/Å it moved the entropy by up to 6%, and in 17 of those a low mode by 10 to 58%. ", "For a random 30 early molecules of over 35 atoms, a longer search of the gas's shapes, from another seed, gained at most 0.6 kJ/mol (0.3% of the static energy). "], "spin": {"net_unpaired_electrons": "0", "about": "No other spin of the crystal's own molecule was calculated."}, "sublimation": [{"change": "Ce(OtBu)4(py)2, crystal → Ce(OtBu)4(py)2, gas", "static_energy_kJ_per_mol": {"rev-vdW-DF2": 154.3, "r²SCAN-D4": 136.9, "r²SCAN+rVV10": 157.1, "PBE0-D4": 133.5, "range": "23.6 kJ/mol, 16% of their mean size"}, "enthalpy_at_298_K_kJ_per_mol_guessed_as_2RT_less": {"rev-vdW-DF2": 149.4, "r²SCAN-D4": 131.9, "r²SCAN+rVV10": 152.1, "PBE0-D4": 128.5, "range": "23.6 kJ/mol, 17% of their mean size"}}], "parts_of_the_first_static_energy_kJ_per_mol": {"parting_the_rigid_molecules_in_rev-vdW-DF2": 171.4, "their_relaxing_in_the_gas_in_rev-vdW-DF2": -17.1, "the_D4_term_of_r²SCAN-D4": 98.9, "the_D4_term_of_PBE0-D4": 157.4}, "in_rev-vdW-DF2": {"mean_bonds_Å": {"measured": {"Ce–O": 2.105, "Ce–N": 2.673}, "relaxed_crystal": {"Ce–O": 2.149, "Ce–N": 2.699}, "gas": {"Ce–O": 2.159, "Ce–N": 2.697}}, "crystal": {"density_g_per_cm3": 1.318, "short_contacts_between_molecules_Å": {"H···H": 2.15, "C···C": 3.43, "C···H": 2.9}, "space_group": "C2/c", "hall_symbol": "-C 2yc", "cell_Å_and_degrees": [12.213, 14.773, 16.554, 90.0, 94.76, 90.0], "fractional_sites": "Ce 0.5000 0.3077 0.7500; O 0.1690 0.8338 0.7295; O 0.5341 0.2183 0.8509; N 0.4616 0.4445 0.6433; C 0.8965 0.0845 0.5364; C 0.8445 0.0005 0.5304; C 0.4820 0.5970 0.5967; C 0.8793 0.9326 0.5851; C 0.5124 0.5252 0.6483; C 0.3177 0.8269 0.6436; C 0.3376 0.9031 0.7806; C 0.3186 0.7336 0.7707; C 0.5800 0.0626 0.8735; C 0.4089 0.1295 0.9231; C 0.5946 0.1758 0.9872; C 0.2844 0.8245 0.7311; C 0.5293 0.1476 0.9080; H 0.3718 0.6390 0.4940; H 0.7778 0.9871 0.4838; H 0.5257 0.6613 0.6035; H 0.8412 0.8655 0.5827; H 0.0804 0.0317 0.6954; H 0.2803 0.7695 0.6090; H 0.4078 0.8233 0.6416; H 0.2886 0.8903 0.6141; H 0.3107 0.9683 0.7533; H 0.4281 0.9001 0.7835; H 0.3127 0.9011 0.8429; H 0.2927 0.7309 0.8329; H 0.4085 0.7243 0.7727; H 0.7787 0.1773 0.7358; H 0.5345 0.0440 0.8157; H 0.5774 0.0046 0.9153; H 0.6662 0.0758 0.8617; H 0.3720 0.1905 0.9480; H 0.4018 0.0733 0.9662; H 0.3615 0.1118 0.8657; H 0.6812 0.1886 0.9763; H 0.5601 0.2386 0.0104; H 0.5919 0.1230 0.0341"}, "gas": {"Ce(OtBu)4(py)2": {"search": "The learned potential OrbMol-v2 relaxed 40 shaken starts, with any groups turned, and no other isomer tried. DFT relaxed the shape that it has in the crystal's start, and the potential's lowest. The second ended lower, by 0.3 kJ/mol.", "ligand_atoms_at_bonding_distance": "Ce has 2 N and 4 O", "dipole_D": 5.93, "structure_Å": "Ce 0.006 -0.009 -0.317; O 1.510 -1.521 0.176; O -1.514 1.527 0.034; O -1.211 -1.272 -1.522; O 1.270 1.187 -1.542; N 1.173 1.250 1.763; N -1.241 -1.152 1.783; C 2.545 2.703 3.709; C -2.690 -2.497 3.752; C 1.367 3.199 3.153; C 3.023 1.467 3.278; C -3.149 -1.287 3.235; C -1.491 -3.021 3.270; C 0.711 2.441 2.184; C 2.307 0.773 2.304; C -2.395 -0.647 2.252; C -0.798 -2.318 2.286; C 3.854 -2.065 0.119; C 2.088 -3.856 0.122; C 2.383 -2.384 -1.899; C -3.853 2.064 -0.144; C -2.087 3.855 -0.172; C -2.306 2.273 -2.118; C -1.894 -2.058 -3.680; C -3.529 -1.840 -1.771; C -1.741 -3.606 -1.695; C 2.037 1.853 -3.712; C 3.597 1.743 -1.733; C 1.809 3.509 -1.823; C 2.446 -2.444 -0.364; C -2.427 2.417 -0.593; C -2.085 -2.184 -2.163; C 2.169 2.064 -2.198; H 3.084 3.273 4.469; H -3.258 -3.025 4.521; H 0.955 4.161 3.461; H 3.941 1.040 3.686; H -4.081 -0.839 3.583; H -1.092 -3.965 3.646; H -0.215 2.775 1.710; H 2.632 -0.199 1.923; H -2.704 0.302 1.806; H 0.146 -2.676 1.868; H 4.094 -1.035 -0.188; H 4.617 -2.741 -0.298; H 3.907 -2.125 1.219; H 2.145 -3.906 1.221; H 2.778 -4.609 -0.291; H 1.063 -4.114 -0.189; H 1.368 -2.634 -2.243; H 3.097 -3.087 -2.359; H 2.617 -1.365 -2.244; H -4.082 1.019 -0.403; H -4.599 2.716 -0.627; H -3.949 2.185 0.948; H -1.051 4.096 -0.457; H -2.186 3.965 0.920; H -2.760 4.583 -0.653; H -1.277 2.505 -2.436; H -3.000 2.948 -2.644; H -2.527 1.236 -2.415; H -2.119 -1.029 -4.003; H -2.555 -2.751 -4.226; H -0.850 -2.282 -3.948; H -3.642 -1.887 -0.676; H -4.246 -2.540 -2.230; H -3.778 -0.819 -2.101; H -0.704 -3.856 -1.969; H -1.836 -3.673 -0.599; H -2.412 -4.352 -2.152; H 2.273 0.809 -3.969; H 2.719 2.516 -4.270; H 1.004 2.061 -4.032; H 3.667 1.851 -0.639; H 4.332 2.417 -2.201; H 3.858 0.706 -1.996; H 0.784 3.742 -2.150; H 2.498 4.229 -2.294; H 1.861 3.636 -0.730"}}}, "run_times": ["r²SCAN single point on a molecule, to choose its spin, in VASP (79 atoms): 194 s on 32 vCPUs (AMD EPYC).", "rev-vdW-DF2 relaxation of a crystal and its cell in VASP (158 atoms): 6,585 s on 16 vCPUs (AMD EPYC).", "single points on a crystal, up to r²SCAN+rVV10, in VASP (158 atoms): 1,276 s on 16 vCPUs (Intel Xeon).", "single points on a crystal, up to PBE0, in VASP (158 atoms): 8,784 s on 16 vCPUs (Intel Xeon).", "rev-vdW-DF2 single point on a molecule in its crystal's shape, in VASP (79 atoms): 496 s on 32 vCPUs (Intel Xeon).", "a search of a molecule's shapes, with the learned potential OrbMol-v2 (79 atoms): 296 s on 8 vCPUs (Intel Xeon).", "rev-vdW-DF2 relaxation of a molecule in VASP, 2 runs (79 atoms): 902 to 1,501 s each on 32 vCPUs (AMD EPYC, Intel Xeon).", "single points on a molecule, up to r²SCAN+rVV10, in VASP (79 atoms): 1,308 s on 32 vCPUs (Intel Xeon).", "single points on a molecule, up to PBE0, in VASP (79 atoms): 2,149 s on 32 vCPUs (AMD EPYC)."]}